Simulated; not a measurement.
{"formula": "K5AuBr4", "space_group": "C2/m", "property": "electric field gradients and quadrupole couplings", "method": {"name": "r²SCAN+rVV10", "program": "dft", "known_error": "These runs use's own PAW data, which differ from the ground state's."}, "notes": ["The gradients are for atoms at rest. Vzz is the tensor's principal value of largest size. A coupling is the size of eQVzz/h, for the isotope's tabulated quadrupole moment Q (Stone, IAEA, INDC(NDS)-0833, 2021). A site's number counts its element's sites in the structure's order.", "Spin–orbit coupling is left out, which can move the gradients at and beside Au. In our tests it moved some heavy elements' by next to nothing, and Bi's in Bi₂Se₃ by over half.", "The remaining notes are on the crystal's structure and ground state.", "In our tests on compounds of Rh, Ir, Pd, Pt or Au with oxygen or a halogen, the gap in r²SCAN+rVV10 was typically 30 to 50% narrower than HSE06's, which may itself be too wide.", "With spin–orbit coupling a gap in r²SCAN+rVV10 is usually too narrow, so it needn't be nearer the real one than the gap without."], "caution": "Some of these results are doubtful; see the notes after them.", "structure": {"cell": {"a": 15.393, "b": 4.618, "c": 11.366, "beta": 119.62}, "sites": [["K", "2a", 0, 0, 0], ["K", "4i", 0.2006, 0, 0.8021], ["K", "4i", 0.3981, 0, 0.6014], ["Au", "2c", 0, 0, 0.5], ["Br", "4i", 0.2009, 0, 0.2992], ["Br", "4i", 0.4008, 0, 0.1006]], "relaxed_in": "r²SCAN+rVV10", "starting_structure": "a calculated one from the Alexandria database"}, "values": {"sites": {"K1": {"Vzz_1e21_V_per_m2": -0.035, "asymmetry": 0.83, "isotope": "39K", "quadrupole_coupling_size_MHz": 0.052, "highest_NQR_line_MHz": 0.029}, "K2": {"Vzz_1e21_V_per_m2": 0.22, "asymmetry": 0.02, "isotope": "39K", "quadrupole_coupling_size_MHz": 0.321, "highest_NQR_line_MHz": 0.16}, "K3": {"Vzz_1e21_V_per_m2": -0.2, "asymmetry": 0.64, "isotope": "39K", "quadrupole_coupling_size_MHz": 0.291, "highest_NQR_line_MHz": 0.155}, "Au": {"Vzz_1e21_V_per_m2": -0.68, "asymmetry": 0.67, "Vzz_axis": "along b", "isotope": "197Au", "quadrupole_coupling_size_MHz": 8.99, "highest_NQR_line_MHz": 4.82}, "Br1": {"Vzz_1e21_V_per_m2": -0.145, "asymmetry": 0.25, "isotope": "79Br", "quadrupole_coupling_size_MHz": 1.08, "highest_NQR_line_MHz": 0.547}, "Br2": {"Vzz_1e21_V_per_m2": 0.092, "asymmetry": 0.59, "isotope": "79Br", "quadrupole_coupling_size_MHz": 0.69, "highest_NQR_line_MHz": 0.364}}}, "ground_state": {"method": "r²SCAN+rVV10", "program": "dft", "energy_above_hull_meV_per_atom": 30, "magnetic_order": "none"}, "notes_on_the_results": {"notes": ["By Löwdin's projections in the DFT code, Au's d orbitals hold 9.96 electrons, and dxy + dx²−y² − (dxz + dyz)/2 − dz² is 0.00, with z along the axis of Vzz. These counts move charge from anions to cations, so they compare only between sites with like neighbours, and to about 0.03 electron. A positive imbalance makes Vzz more positive, but uneven p orbitals, which aren't counted, often outweigh it.", "The gradient at Au is less sure than the known error says. Those of linear gold(I) were 11 to 38% too small, and those of square-planar gold(III) up to 1.9 mm/s off, most of all where the measured one is near zero.", "Where the asymmetry is near 1, Vzz's sign and axis say little."]}, "run_times": {"this_property": ["r²SCAN+rVV10 single point with electric field gradients (10 atoms, 108 k-points): 34 s on 4 vCPUs (Intel Xeon).", "r²SCAN+rVV10 single point (10 atoms, 108 k-points): 10 s on 16 vCPUs (AMD EPYC).", "Together these used 4.9 vCPU-minutes."]}}